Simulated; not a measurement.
{"formula": "FeNi6Rh", "space_group": "P-6m2", "property": "magnetocrystalline anisotropy and orbital moments", "method": {"name": "r²SCAN with spin–orbit coupling, in the projected form, by second variation, summed by tetrahedra", "program": "dft", "known_error": "On 20 ferromagnetic metals in our tests, given their measured structures and orders, it had the measured easy direction for 16 and the anisotropy constant within a factor of two for 10, but another order can reverse its sign. r²SCAN has no unique form for spins that can tilt. On 60 random magnets with small cells, in the DFT code but with smearing, older PAW data and coarser k-meshes, the spin–orbit part in its multicollinear form, which we trust less, differed from the projected form's by a median of 21%, and had the other sign for 6. In the projected form, second variation came within 10% of self-consistent runs for 56 of the 58 of those that had both."}, "notes": ["The anisotropy field is 2K/M, the magnetic hardness is √(K/μ₀M²), and the bound on the energy product is for a coercivity as large as that field.", "The anisotropy is for 0 K, and includes the dipolar energy. We haven't tested the orbital moments against measurements.", "An element's sites are numbered as they come in the structure.", "The remaining notes are on the crystal's structure and ground state.", "r²SCAN puts the magnetic metals Cr, Fe and Co too low in energy beside many of their compounds, so one that has been made can seem unstable, most of all where that element is among its competing phases.", "r²SCAN can give a metal moments that are too large, or that the real one lacks, and can choose the wrong order."], "caution": "The crystal's structure or ground state is in some doubt; see the notes after the results.", "structure": {"cell": {"a": 5.033, "c": 4.089}, "sites": [["Fe", "1a", 0, 0, 0], ["Ni", "3j", 0.5012, 0.4988, 0], ["Ni", "3k", 0.8302, 0.1698, 0.5], ["Rh", "1d", "1/3", "2/3", 0.5]], "relaxed_in": "r²SCAN", "starting_structure": "a calculated one from the Alexandria database"}, "values": {"anisotropy_constant_MJ_per_m3": 0.59, "anisotropy_energy_meV_per_magnetic_atom": 0.047, "easy_axis": "c", "direction_is_clear_of_the_k_point_error": true, "anisotropy_field_T": 1.3, "magnetic_hardness_parameter": 0.74, "bound_on_the_energy_product_kJ_per_m3": 266, "spin_magnetisation_T": 1.16, "orbital_moments_μB": {"spins along c": {"Fe": 0.057, "Ni1": 0.056, "Ni2": 0.048, "Rh": 0.068}, "spins along a": {"Fe": 0.057, "Ni1": 0.046, "Ni2": 0.054, "Rh": 0.072}}}, "ground_state": {"method": "r²SCAN", "program": "dft", "energy_above_hull_meV_per_atom": 31, "magnetic_order": "ferromagnetic"}, "notes_on_the_results": {"notes": ["Spin–orbit coupling is added to the collinear state by second variation. In r²SCAN the spin moments within atomic spheres are Fe 3.24, Ni1 0.89, Ni2 0.86, Rh 0.95 μB. The magnetic atoms are taken to be those of Fe, Ni1 and Ni2.", "The easy axis is c. Spins at right angles to it, along a, cost 0.047 meV per magnetic atom more, so K = 0.59 MJ/m³, to within about 0.07 from the k-points and how they are summed.", "In meV per magnetic atom, the energy along a less that along c is made of +0.041 from spin–orbit coupling in second variation with smearing, +0.006 from removing the smearing and +0.000 from the dipolar fields between the atoms (without a sample's shape). Half the change in each element's spin–orbit energy is Fe −0.002, Ni +0.025, Rh +0.020. That splits what two elements cause together equally between them, and would add up to the first part if second order were exact.", "Orbital moments are means over a site's atoms, projected on orthogonalised (Löwdin) atomic orbitals, in second variation, and positive where parallel to the atom's spin.", "The dipolar part is summed over the spin density of the run without spin–orbit coupling. It leaves out each atom's field on itself, taking an atom to be all the points that lie nearest to it.", "In its projected form, r²SCAN sees the spin density only along the direction that is being tested, so a tilt of the spins away from that direction has no exchange field.", "The finest k-mesh has 15,552 points. The directions' energies are summed on it by tetrahedra, which have no smearing but converge more slowly with the k-mesh. The density, the spin and orbital moments and the elements' shares have a Gaussian smearing of 0.1 eV. The PAW data and the cutoff, of 561 eV, are the defaults of the DFT code.", "The remaining notes are on the crystal's structure and ground state.", "The ground state leaves out spin–orbit coupling, which is strong on Rh, and can change or remove the moments, and with them the order and any gap."]}, "run_times": {"this_property": ["r²SCAN single point (8 atoms, 576 k-points, spin-polarised): 34 s on 4 vCPUs (Intel Xeon).", "NumPy and SciPy, dipolar sum over the spin density: 3 s on 4 vCPUs (Intel Xeon).", "r²SCAN single point with force-theorem magnetic anisotropy, continued from the converged state, 2 runs (8 atoms, 576 k-points, spin-polarised): 4.0 min (4,608-point k-mesh for the non-self-consistent bands) and 8.8 min (15,552-point k-mesh for the non-self-consistent bands) on 4 vCPUs (Intel Xeon).", "Together these used 54 vCPU-minutes."]}}